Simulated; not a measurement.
{"fragment": "H", "formula": "H", "covered_by": "F*, 15 in the cell, or 15.4 a nm²", "face": "CsCl-type RuSi(110)", "about": "Part of a network of reactions for the thermal atomic layer deposition of RuSi on itself. The slab was cut from the crystal at rev-vdW-DF2's lattice (a = 2.931 Å), and is 6.3 Å thick, with its lowest 50% of atoms held and Ru and Si outermost. In rev-vdW-DF2 it had the lowest surface energy of 8 endings of 5 low-index faces that aren't polar, each in its smallest cell, at chemical potentials midway between those of the film's equilibria with its two neighbouring solids. In rev-vdW-DF2's tests of this slab with Cl, CO and an adatom, a finer k-mesh than the energies' moved an energy of adsorption by up to 0.03 eV (1.5%), a wider cell (where the site was the same) by 0.02 eV (1.1%), and more held layers by 0.04 eV (2.2%), where the percentages are of those energies' mean size. The film is taken to be this form of the crystal, though it may grow in another, or be amorphous.", "method": "Plane-wave PAW DFT in our DFT code. rev-vdW-DF2 made the structures and vibrations, from starts that learned potentials proposed, and r²SCAN+rVV10, optB88-vdW and RPBE are single points on those structures. optB88-vdW is close kin to rev-vdW-DF2, so their agreement shows little. RPBE has no dispersion, so it binds large fragments too weakly, to the slab and to each other. A star marks what is adsorbed. Energies are electronic, with no zero-point energy unless they say so. PET-MAD ran with D3 dispersion. The slab is Ru32Si32, with its lowest 32 atoms held, in a cell of 0.97 nm² by 22.5 Å, with a dipole correction. Its k-mesh is 2×2 shifted for structures and 3×3 for energies, which are extrapolated from a Gaussian smearing of 0.2 eV. Each energy had a search for lower electronic states. rev-vdW-DF2's also tested for a magnet, and the other methods have spin only where it found one. In a bond or a structure the slab's atoms are marked (s) and the layer's (l), and z is from the slab's highest atom under the layer alone. Atoms count as bonded within 1.22 times the sum of their covalent radii plus 0.1 Å, and hollows of different stacking aren't told apart. Wavenumbers are with the slab held still, so by the reduced mass the stretch of a bond to one of its atoms is too low, by up to about half where that atom is much the lighter. The layer is held still too, so the stretch of a heavy atom's bond to one of its light atoms can be several times too low. The layer's copies are spectators, and whatever the equation names is added to them. Every structure has that same count, which stay whole on the slab but are arranged anew, and its energy is taken against the layer alone, as its own search arranged it, which needn't be the lowest way. What is added can squeeze the spectators into the rest of a small cell, which can cost more than on a wide face at this coverage. Only a metal atom that is added, bare or in a complex, may bond to spectators, and not if one of its ligands is their like. Any other bond to one counts as another species, and so as another step. Whether such a layer would form, or last at a process's temperature, isn't tested here.", "the_layer_alone_in_rev-vdW-DF2": {"copies_by_their_bonds": {"F to 1 Si": 9, "F to 1 Ru and 1 Si": 6}, "it_rebuilds_the_face": "It moves atoms of the slab by up to about 1.8 Å."}, "known_errors": ["Against 9 binding energies of H, O and small molecules on Ru, Rh and Ir, derived from measurements, the mean absolute error was 0.33 eV (29% of the mean size) in rev-vdW-DF2, 0.49 (43%) in r²SCAN+rVV10, 0.33 (29%) in optB88-vdW and 0.29 (25%) in RPBE. In rev-vdW-DF2, all of them were too strong. RPBE's error is mostly that of NH₃ and two alkanes, which it binds too weakly or not at all. In rev-vdW-DF2, 7 differences between them of over 0.2 eV (0.61 on average) were 25% off, and 100% had the right sign. So rev-vdW-DF2 missed our pass mark (0.2 eV and 25%, with differences under 50% off and 85% right in sign). Trends between faces are barely tested. No measured case had a halogen, a precursor or a large ligand, or was on Mo or a compound.", "That check is of clean faces. Among spectators only two values were checked, water's binding among O on Ru and CO's barrier to burning among O on Rh (with 0.44 of a layer, against the measured 0.5), and the mean absolute error was 0.18 eV (20% of the mean size) in rev-vdW-DF2, 0.33 (37%) in r²SCAN+rVV10, 0.18 (21%) in optB88-vdW and 0.27 (30%) in RPBE. These are too few for a pass.", "A lower arrangement may exist. A fragment that is no step's reactant has seldom had such a start.", "Of 161 random states and tops on covered faces, a search twice as long from another seed found one lower by over 0.1 eV for 29 (18%), by 1.12 eV at most, and only a higher one for 25. It found one for 1 of the 2 that had none.", "In 14 random cases with no spin in the narrower cells, VASP's r²SCAN+rVV10 gave the saddles' heights over their two ends within 0.008 eV of this program's on average (1.0% of their mean size), and 0.04 eV at worst."], "search": "The learned potential PET-MAD relaxed 128 starts, and then 64 changes to the lowest. Some were set aside, as one of the slab's atoms left its site (22 starts); a spectator rose out of contact with the slab (7 starts); it bonded to a spectator (5 starts). Another learned potential relaxed the lowest again. DFT relaxed 5 of the proposed structures.", "reaction": "0.5 H2(g) → H*", "its_energy_eV": {"covered": {"rev-vdW-DF2": -0.15, "r²SCAN+rVV10": -0.33, "optB88-vdW": -0.11, "RPBE": -0.03, "range": "0.30 eV, 194% of their mean size (0.22 eV without RPBE)", "signs": "too near zero to tell"}, "clean": {"rev-vdW-DF2": -0.22, "r²SCAN+rVV10": -0.28, "optB88-vdW": -0.19, "RPBE": -0.09}}, "rise_from_the_clean_face_eV": {"rev-vdW-DF2": 0.07, "r²SCAN+rVV10": -0.05, "optB88-vdW": 0.08, "RPBE": 0.06, "range": "0.13 eV, of values near zero (0.13 eV without RPBE)", "signs": "differ"}, "in_rev-vdW-DF2": {"bonded": "H to 1 Ru and 1 Si", "bonded_on_the_clean_face": "H to 1 Ru", "bonds_to_the_slab_Å": {"H1–Ru(s)": [1.66], "H1–Si(s)": [1.78]}, "bader_charge_e": -0.27, "work_function_eV": {"the_layer_alone": 6.8, "with_it": 6.79}, "wavenumbers_cm-1": "581 954 1841", "to_the_nearest_spectators_Å": ["H1–F(l) 2.22", "H1–F(l) 2.43", "H1–F(l) 2.46"], "structure_Å": "H1 0.00 0.00 -0.09; Si(s) -0.73 -1.63 -0.12; Ru(s) -0.77 0.26 -1.53; F(l) -0.89 1.47 1.32; F(l) 2.41 0.26 -0.05; F(l) -1.01 -1.64 1.45"}, "doubts": ["Some of these results are doubtful; see the notes after them."], "notes_on_the_results": {"doubts": ["H*, with the layer, moves an atom of the slab by about 2.21 Å, so it doesn't simply lie on the face as that was cut.", "In rev-vdW-DF2 1 of 5 starts of H* didn't stay as they were. The lowest of those moved an atom of the surface by 3.0 Å, 0.35 eV below the given state, which may be short-lived.", "The layer itself may not last. In rev-vdW-DF2 a structure of it in which one of the slab's atoms left its site lay 0.25 eV lower, and was set aside."]}, "run_times": ["a search for a fragment's layers with the learned potential PET-MAD (84 atoms): 1,757 s on 16 vCPUs (AMD EPYC).", "anneals by molecular dynamics, and relaxations with a learned potential, and not DFT (79 atoms): 119 s on one shared H100.", "relaxations with a learned potential, and not DFT, 2 runs (79 to 80 atoms): 2 to 3 s each on one shared H100.", "rev-vdW-DF2 relaxation of a slab in our DFT code, 9 runs (79 to 80 atoms): 46 to 349 s each on 16 vCPUs (AMD EPYC, Intel Xeon).", "rev-vdW-DF2 single point on a slab in our DFT code, with a search for lower electronic states, 5 runs (79 to 80 atoms): 18 to 901 s each on 16 vCPUs (AMD EPYC, Intel Xeon).", "a search for a fragment's poses with the learned potential PET-MAD (65 atoms): 61 s on 16 vCPUs (AMD EPYC).", "a search for a fragment's poses among spectators with the learned potential PET-MAD (80 atoms): 1,212 s on 16 vCPUs (Intel Xeon).", "r²SCAN+rVV10 single point on a slab in our DFT code, with a search for lower electronic states, 3 runs (79 to 80 atoms): 165 to 518 s each on 16 vCPUs (AMD EPYC, Intel Xeon).", "optB88-vdW single point on a slab in our DFT code, with a search for lower electronic states, 3 runs (79 to 80 atoms): 72 to 273 s each on 16 vCPUs (AMD EPYC, Intel Xeon).", "RPBE single point on a slab in our DFT code, with a search for lower electronic states, 3 runs (79 to 80 atoms): 27 to 218 s each on 16 vCPUs (AMD EPYC, Intel Xeon).", "rev-vdW-DF2 force constants of an adsorbate by finite differences in our DFT code (80 atoms): 65 s on 16 vCPUs (Intel Xeon)."]}